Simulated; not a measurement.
{"formula": "Ba2IrNbO6", "space_group": "Fm-3m", "property": "lattice thermal conductivity", "of": {"temperature_K": 600}, "method": {"name": "the phonons' Boltzmann equation with three-phonon, four-phonon and isotope scattering, and wave-like tunnelling between branches, on forces from r²SCAN", "program": "The DFT code, phono3py 4.13 and FourPhonon 1.3, with our own scripts for the force constants", "known_error": "In our test of r²SCAN near 300 K on 44 crystals that are bonded in three dimensions, it lay typically 13% above single crystals' measured values and 50% above polycrystals', and one in ten was off by a factor of 2."}, "notes": ["The crystal is taken as perfectly ordered, and any mixing of its elements on one kind of site, as in a solid solution, would usually lower the conductivity, and greatly if their masses differ widely.", "The conductivity is a mean over directions, for the perfect lattice as it is at 0 K, whether or not that survives to this temperature.", "The force constants were fitted to the forces in 52 randomly displaced supercells, with Born charges found by perturbation theory with r²SCAN.", "The strongest bonds set the cubic forces' share, which says little of a loosely held atom.", "The carriers' medians are weighted by the heat that each mode carries, and that of the free path needn't be the product of the other two. These medians follow whichever modes still carry the heat, so more scattering can raise them.", "Branches are counted from the lowest at each wavevector.", "The phonons' mesh has 729 wavevectors, and a listed mode's share of the heat is that of all its equivalent wavevectors together. The modes nearest Γ also stand for the longer waves that the mesh misses, so their shares, and those of the lowest frequencies, depend on the mesh.", "Tunnelling between branches is in the conductivity, and is left out of the shares of the heat and of the medians.", "Wavevectors q are in the reciprocal axes of the conventional cell.", "The values leave out spin–orbit coupling.", "The remaining notes are on the crystal's structure and ground state.", "In our tests on compounds of Rh, Ir, Pd, Pt or Au with oxygen or a halogen, the gap in r²SCAN was typically 30 to 50% narrower than HSE06's, which may itself be too wide.", "With spin–orbit coupling a gap in r²SCAN is usually too narrow, so it needn't be nearer the real one than the gap without."], "structure": {"cell": {"a": 8.113}, "sites": [["Ba", "8c", 0.25, 0.25, 0.25], ["Ir", "4a", 0, 0, 0], ["Nb", "4b", 0.5, 0.5, 0.5], ["O", "24e", 0.2542, 0, 0]], "relaxed_in": "r²SCAN", "starting_structure": "a calculated one from the Alexandria database"}, "values": {"conductivity_W_per_m_K": 4.4, "isotopically_pure_conductivity_W_per_m_K": 4.5, "conductivity_in_100_nm_grains_W_per_m_K": 3.5, "frequency_below_which_heat_is_carried_in_100_nm_grains_cm-1": {"50%": 88, "90%": 323}, "percent_of_heat_by_the_lowest_three_branches_in_100_nm_grains": 57, "lattice_thermal_diffusivity_mm2_per_s": 1.5, "isochoric_heat_capacity_MJ_per_m3_K": 2.91, "heat_carriers": {"median_free_path_nm": 16, "median_speed_km_per_s": 3.0, "median_lifetime_ps": 5.5, "percent_of_heat_capacity_that_carries_half_the_heat": 1.0}, "frequency_below_which_heat_is_carried_cm-1": {"50%": 76, "90%": 302}, "percent_of_heat_by_frequency_cm-1": {"0 to 50": 33, "50 to 100": 33, "100 to 150": 11, "150 to 200": 7, "200 to 250": 4, "250 to 300": 3, "300 to 350": 4, "350 to 400": 2, "over 400": 5}, "percent_of_heat_by_branch": {"1": 22, "2": 21, "3": 24, "4": 2, "5": 1, "6": 2, "7 to 30": 28}, "modes_that_carry_the_most_heat": [{"branch": 3, "at": "q = (1/9, 1/9, 1/9)", "equivalent_wavevectors": 8, "frequency_cm-1": 46, "speed_km_per_s": 5.8, "lifetime_ps": 17, "percent_of_heat": 8.5}, {"branch": 3, "at": "q = (2/9, 0, 0)", "equivalent_wavevectors": 6, "frequency_cm-1": 57, "speed_km_per_s": 6.0, "lifetime_ps": 13, "percent_of_heat": 5.1}, {"branch": 2, "at": "q = (1/9, 1/9, 1/9)", "equivalent_wavevectors": 8, "frequency_cm-1": 28, "speed_km_per_s": 3.4, "lifetime_ps": 26, "percent_of_heat": 4.8}, {"branch": 1, "at": "q = (1/9, 1/9, 1/9)", "equivalent_wavevectors": 8, "frequency_cm-1": 28, "speed_km_per_s": 3.4, "lifetime_ps": 26, "percent_of_heat": 4.8}, {"branch": 3, "at": "q = (1/3, 1/9, 1/9)", "equivalent_wavevectors": 24, "frequency_cm-1": 89, "speed_km_per_s": 5.0, "lifetime_ps": 4.9, "percent_of_heat": 4.1}, {"branch": 3, "at": "q = (2/9, 2/9, 0)", "equivalent_wavevectors": 12, "frequency_cm-1": 76, "speed_km_per_s": 5.4, "lifetime_ps": 6.8, "percent_of_heat": 3.6}, {"branch": 1, "at": "q = (2/9, 0, 0)", "equivalent_wavevectors": 6, "frequency_cm-1": 28, "speed_km_per_s": 3.0, "lifetime_ps": 32, "percent_of_heat": 3.3}, {"branch": 2, "at": "q = (2/9, 0, 0)", "equivalent_wavevectors": 6, "frequency_cm-1": 28, "speed_km_per_s": 3.0, "lifetime_ps": 32, "percent_of_heat": 3.3}], "heat_capacity_weighted_anharmonic_linewidth_percent_of_frequency": 3.6, "cubic_forces_at_classical_thermal_displacements_percent_of_harmonic": 21, "four_phonon_percent_of_heat_carrying_phonons_scattering": 7, "tunnelling_percent_of_conductivity": 10}, "ground_state": {"method": "r²SCAN", "program": "dft", "energy_above_hull_meV_per_atom": 10, "magnetic_order": "none"}, "notes_on_the_results": {"notes": ["The conductivity would be 7% higher without four-phonon scattering, and 1% lower in the relaxation-time approximation.", "Our own correction for the longest sound waves, which phono3py's mesh samples poorly, gives 13% of the conductivity.", "The grains' walls are taken to scatter every phonon. The conductivity in grains includes 0.45 W/(m K) of tunnelling, which was calculated again with the walls' scattering added to the modes' widths.", "Tunnelling isn't calculated again for the mean values without four-phonon scattering and with one isotope of each element, but is held at 0.45 W/(m K).", "By the fitted force constants, the lowest optical mode at Γ is 123 cm⁻¹, with 100% of its kinetic energy on Ba; and the lowest mode of the waves that double the cell, at L, is 90 cm⁻¹, moving the atoms mostly across the wavevector, with 85% of its kinetic energy on Ba and 12% on Nb. A mode can be low because its atoms are heavy, so these shares needn't show which atom is held most loosely.", "A separate calculation of its harmonic spectrum, by frozen waves, found no imaginary mode at its own wavevectors."]}, "run_times": {"this_property": ["Drawing of randomly displaced supercells: 1 s on 4 vCPUs (AMD EPYC).", "r²SCAN single point, 24 runs: from 7 s (50 atoms, 9 k-points) to 15 s (50 atoms, 16 k-points) on 16 vCPUs (AMD EPYC), summing to 4.1 min.", "r²SCAN single point, 32 runs: from 14 s (30 atoms, 12 k-points) to 27 s (50 atoms, 2×2×2 k-mesh) on 4 vCPUs (AMD EPYC), summing to 11 min.", "r²SCAN DFPT permittivity and Born charges with their ground state (10 atoms, 5×5×5 k-mesh, further k-points of its own for the field's response): 28 s on 4 vCPUs (AMD EPYC).", "phono3py and FourPhonon, phonon Boltzmann transport with three-phonon scattering and randomly sampled four-phonon processes, after a fit of force constants to given forces (10 atoms, 729 three-phonon q-points): 62 s on 16 vCPUs (AMD EPYC).", "Together these used 2.2 vCPU-hours."]}}